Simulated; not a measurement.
{"film": "amorphous WO₃", "gas": "Ar", "method": "Plane-wave PAW DFT in VASP 6.6.1, at Γ, in fixed periodic cells with one neutral molecule or atom of the gas. The learned potential PET-MAD-S 1.6, with D3, proposed the sites and paths, and chose the optimiser's steps. Any structure here was then relaxed on r²SCAN+rVV10's own forces, with a cutoff of 400 eV and VASP's standard PAW datasets for most non-metals. Those settings also gave the vibrations, and leave multiple bonds such as N₂'s about 1% too long. Energies are single points at those structures, with more accurate datasets and a cutoff of 600 eV, in r²SCAN+rVV10, rev-vdW-DF2, PBE0-D3(BJ) and r²SCAN. The last lacks long-range dispersion, and any of them may prefer another site or path than the first's. Spin is assumed to be absent. Energies have no zero-point or thermal term, unless they say so.", "cells": "The film is modelled by 6 periodic cells, with no surface, which were chosen from 7 for a low energy and a wide gap. First the learned potential PET-MAD-S 1.6 quenched them from the melt at a median of about 70 K/ps, with springs to keep hot anions from pairing. r²SCAN, in an earlier build of our DFT code, then aged each by keeping whichever of over 100 local disturbances lowered it, and r²SCAN+rVV10 relaxed it to zero stress. The cells that are wide enough to use are open ones, with large voids and many terminal O. This case tried 3 of them, with their atoms relaxed again in VASP.", "check_against_measurements": "This case has no verdict of its own. r²SCAN+rVV10's medians, with zero-point energy, were compared with measurements by marks that were set beforehand. Plain, melt-quenched amorphous SiO₂ passes, against silica glass. For He, Ne, H₂, O₂, Ar and N₂ the barriers to diffusion are off by 0.11 eV (14%) on average, and the permeabilities, at 200 to 1,000 °C, by a factor of 5. With Kr too, the permeabilities' activation energies are off by 0.16 eV (19%). Ar's barriers are too high, and O₂'s and N₂'s too low. SiO₂ of ordinary density that was built by bond switching is too open: its permeabilities are about 30 times too high, and their activation energies just miss their mark of 25%. A looser set of four barriers to diffusion, whose real films may differ from these cells, is off by 44%, and misses its mark of 35%. He's in amorphous ZrSiO₄ is within 1%, and water's is too low by under 10% in SiO₂ and by about a quarter in porous SiCOH, but H₂'s in hydrogenated carbon is six times too high. Against membranes that probably have pores or defects, with no mark, the activation energies of He and H₂ in SiC:H are six to eight times too high, and in the most methylated SiCOH, He's is about 20% too high and CO₂'s a third of the measured one. So a deposited film may pass a gas far more easily than these cells do.", "known_errors": "These are of the barrier to permeation in r²SCAN+rVV10, with percentages of the values' mean size. A case's cells scatter by 0.42 eV (37%) on average, as a standard deviation, so a median of five is itself rough. In cells of 22 films, nearly all of light elements, eight k-points or single points in a second code (our DFT code) each moved it by under 0.01 eV (under 1%) on average. Relaxing at the final settings moved it by 0.02 eV (1%), mostly through one cell that fell by a fifth. In the learned potential, eight copies of the cell with one molecule lowered it by 0.04 eV (3%) on average, and by up to 0.12 eV, in the 20 that converged. A harder search from another seed gave the same value, to 0.03 eV, in 24 of 28 cells, a lower one in two, a higher one in one, and no path in one. ", "film_alone": {"atoms_in_a_cell": {"O": 81, "W": 27}, "density_g_per_cm3": 4.88, "median_gap_at_Γ_eV": {"r²SCAN+rVV10": 2.69, "rev-vdW-DF2": 2.37, "PBE0-D3(BJ)": 4.42, "r²SCAN": 2.69}}, "definitions": "A cell's path is the lowest that was found on which the gas can go on without end, in any one direction, through the periodic film. A window is a narrow place between two voids, and a top is a maximum of the energy along a path. The barrier to permeation is the highest top's energy minus the free gas's, and is negative where the whole path lies below that. The barrier to diffusion is that top's energy minus the cell's lowest site's, for a gas that has come to equilibrium among the sites. The gas has to stay whole, with no new covalent bond, though it may bind to a metal's ion, and H₂O, NH₃, HF and H₂ to any cation. Nothing here includes pinholes, cracks, grain boundaries, pores wider than a cell or transport after a reaction, any of which can carry far more in a real film. The potential searched the windows, dropping any hop in which the gas reacts, and it alone shows that a path joins up. DFT converged those of its tops that could be the highest, and their rivals, and then relaxed to both sides of the highest. A ring is a loop of the film's bonds at that top. The gas is followed in straight lines from the top to the minima on both sides, and may cross the smallest ring well before or after the top, which counts only if that ring is still whole. A larger ring is also named if one was found around the gas at the top. A top's lowest vibration is taken for the one along the path, and is left out. The gas's vibrations are harmonic, with the film held. One whose force constant is negative or under 0.05 eV/Å² is listed as soft, and is raised to that wherever it's used. The film's strain energy is that of its atoms as they stand, with the gas taken away, minus the relaxed film's. Two of the film's atoms count as bonded up to 0.33 Å beyond their covalent radii's sum, but not a metal to a metal, Si or Ge, nor two cations that only share an edge. A bond is listed as broken or made only if their distance also changes by more than 0.5 Å.", "cells_with_a_value": 3, "doubts": ["Some of these results are doubtful; see the notes after them."], "median_barrier_to_permeation_eV": {"r²SCAN+rVV10": -0.11, "rev-vdW-DF2": -0.07, "PBE0-D3(BJ)": -0.09, "r²SCAN": 0.04}, "methods_with_dispersion_agree_on_that": {"on_the_sign": true, "spread_eV": 0.04, "as_a_percent_of_r²SCAN+rVV10's": 36}, "median_barrier_to_diffusion_eV": {"r²SCAN+rVV10": 0.16, "rev-vdW-DF2": 0.15, "PBE0-D3(BJ)": 0.17, "r²SCAN": 0.14}, "r²SCAN+rVV10's_medians_with_the_gas's_zero-point_energy_eV": {"permeation": -0.1, "diffusion": 0.16}, "rough_permeability": {"about": "By transition-state theory at each cell's highest top alone: (kT/h) × (q_top/q_gas) × exp(−E/kT) × L²/(3V) ÷ RT. E is the barrier to permeation with no zero-point energy, L the path's repeat and V the cell's volume. q_top is the partition function of the gas's vibrations there, less the lowest, and q_gas the free ideal gas's in a unit volume, both from the bottoms of their wells. Every method takes r²SCAN+rVV10's vibrations. For a dilute gas, the flux through a film is this times the difference in pressure, divided by the thickness. It leaves out other paths and tops, tunnelling, the film's own motion and any change in the film on heating. It's therefore uncertain by a power of ten at best, and by many where the barrier is high, the film is cold or the cells differ. At 25 °C the median cell's lowest site would be half full at about 1e5 Pa, above which the gas isn't dilute and this may not hold.", "median_log10_of_mol_per_m_s_Pa": {"25 °C": {"r²SCAN+rVV10": -11.6, "rev-vdW-DF2": -12.3, "PBE0-D3(BJ)": -12.0, "r²SCAN": -14.2}, "200 °C": {"r²SCAN+rVV10": -12.2, "rev-vdW-DF2": -12.7, "PBE0-D3(BJ)": -12.5, "r²SCAN": -13.8}, "400 °C": {"r²SCAN+rVV10": -12.5, "rev-vdW-DF2": -12.8, "PBE0-D3(BJ)": -12.7, "r²SCAN": -13.6}}, "r²SCAN+rVV10's_in_each_cell": {"25 °C": [-12.3, -11.0, -11.6], "200 °C": [-12.7, -11.5, -12.2], "400 °C": [-12.9, -11.8, -12.5]}}, "by_cell": {"cell 1": {"search": "The potential tried 71 windows and relaxed 11 hops among 40 sites, in 5,299 force calls. The path repeats after 13.7 Å. DFT was run at 1 of its 5 tops, and at 0 of rival paths.", "highest_top": {"energy_above_the_free_gas_eV": {"r²SCAN+rVV10": -0.09, "rev-vdW-DF2": -0.03, "PBE0-D3(BJ)": -0.04, "r²SCAN": 0.07}, "r²SCAN+rVV10": {"it_is": "a converged saddle", "zero-point_energy_above_the_free_gas's_eV": 0.01, "gas's_wavenumbers_per_cm": [70, 110], "nearest_contacts_Å": "Ar···O 2.99, Ar···O 3.05, Ar···O 3.10, Ar···O 3.16, Ar···O 3.25, Ar···W 3.54", "gas's_Bader_charge": 0.01, "from_its_centre_to_the_untouched_film's_nearest_atom_Å": 2.92, "film's_largest_move_Å": "O 0.14", "film's_strain_energy_eV": 0.02, "film's_bonds_changed": "none", "film's_atoms_within_4_Å_of_that_centre": "O 2.43 -1.24 1.24; O 1.98 2.28 0.44; O -2.98 0.38 -0.75; O -2.30 -2.17 -0.04; O -1.09 1.44 -2.70; W -2.48 1.80 -1.78; O -2.05 3.22 -0.70"}}, "barrier_to_diffusion_eV": {"r²SCAN+rVV10": 0.17, "rev-vdW-DF2": 0.19, "PBE0-D3(BJ)": 0.19, "r²SCAN": 0.14}, "the_step_across_that_top_in_r²SCAN+rVV10": {"gas's_move_Å": 4.6, "film's_largest_move_Å": 0.0, "smallest_ring_found_that_the_gas_passes_through": "W₁₁O₁₁", "top_above_the_minima_on_its_two_sides,_at_the_relaxations'_settings_eV": [0.1, 0.12]}}, "cell 2": {"search": "The potential tried 71 windows and relaxed 30 hops among 28 sites, in 7,039 force calls. The path repeats after 11.4 Å. DFT was run at 7 of its 7 tops, and at 6 of rival paths.", "highest_top": {"energy_above_the_free_gas_eV": {"r²SCAN+rVV10": -0.11, "rev-vdW-DF2": -0.1, "PBE0-D3(BJ)": -0.13, "r²SCAN": -0.03}, "r²SCAN+rVV10": {"it_is": "a converged saddle", "zero-point_energy_above_the_free_gas's_eV": 0.0, "gas's_wavenumbers_per_cm": ["soft", 30], "nearest_contacts_Å": "Ar···O 3.40, Ar···O 3.60, Ar···O 4.19, Ar···O 4.28, Ar···O 4.54, Ar···O 4.60", "gas's_Bader_charge": 0.0, "from_its_centre_to_the_untouched_film's_nearest_atom_Å": 3.4, "film's_largest_move_Å": "O 0.07", "film's_strain_energy_eV": 0.0, "film's_bonds_changed": "none", "film's_atoms_within_4_Å_of_that_centre": "O 1.96 2.47 1.27; O -3.03 0.22 1.92"}}, "barrier_to_diffusion_eV": {"r²SCAN+rVV10": 0.15, "rev-vdW-DF2": 0.11, "PBE0-D3(BJ)": 0.11, "r²SCAN": 0.05}, "the_step_across_that_top_in_r²SCAN+rVV10": {"gas's_move_Å": 5.9, "film's_largest_move_Å": 0.0, "smallest_ring_found_that_the_gas_passes_through": "W₁₄O₁₄", "top_above_the_minima_on_its_two_sides,_at_the_relaxations'_settings_eV": [0.07, 0.03]}}, "cell 3": {"search": "The potential tried 74 windows and relaxed 59 hops among 35 sites, in 11,441 force calls. The path repeats after 13.4 Å. DFT was run at 4 of its 5 tops, and at 12 of rival paths.", "highest_top": {"energy_above_the_free_gas_eV": {"r²SCAN+rVV10": -0.12, "rev-vdW-DF2": -0.07, "PBE0-D3(BJ)": -0.09, "r²SCAN": 0.04}, "r²SCAN+rVV10": {"it_is": "the highest of a few structures that were relaxed across the path, as no saddle converged near the proposed one", "zero-point_energy_above_the_free_gas's_eV": 0.01, "gas's_wavenumbers_per_cm": [40, 110], "nearest_contacts_Å": "Ar···O 2.97, Ar···O 2.98, Ar···O 3.29, Ar···O 3.55, Ar···O 3.64, Ar···O 3.88", "gas's_Bader_charge": 0.0, "from_its_centre_to_the_untouched_film's_nearest_atom_Å": 2.71, "film's_largest_move_Å": "O 0.30", "film's_strain_energy_eV": 0.03, "film's_bonds_changed": "none", "film's_atoms_within_4_Å_of_that_centre": "O -2.21 -1.65 1.11; O 2.59 1.46 -0.21; O -0.72 0.81 -3.11; O -1.94 -1.60 -2.52; O -1.84 0.43 3.11; O 3.01 -0.76 2.34; W -2.20 0.03 -3.34; O 3.43 -0.74 -1.92"}}, "barrier_to_diffusion_eV": {"r²SCAN+rVV10": 0.16, "rev-vdW-DF2": 0.15, "PBE0-D3(BJ)": 0.17, "r²SCAN": 0.14}, "the_step_across_that_top_in_r²SCAN+rVV10": {"gas's_move_Å": 3.5, "film's_largest_move_Å": 0.0, "smallest_ring_found_that_the_gas_passes_through": "W₁₃O₁₃", "top_above_the_minima_on_its_two_sides,_at_the_relaxations'_settings_eV": [0.05, 0.1]}}}, "notes_on_the_results": {"doubts": ["In cell 2, r²SCAN+rVV10 confirmed no saddle at 1 of the path's tops, and slid well aside and below the proposal there, so the value may be too low.", "At cell 2's lowest site, the film has settled 0.06 eV below its first form, even with the gas taken out, so that energy counts from the settled film.", "The search in cell 3 stopped at its limit, so a lower path is more likely to have been missed there."]}, "run_times": ["r²SCAN+rVV10 relaxation and vibrations of the free gas, in VASP (1 atoms): 98 s on 16 vCPUs (Intel Xeon).", "single points in r²SCAN+rVV10, then rev-vdW-DF2, then r²SCAN, then PBE0-D3(BJ), in VASP, 11 runs (1 to 109 atoms): 177 to 8,681 s each on 16 vCPUs (AMD EPYC, Intel Xeon).", "r²SCAN+rVV10 relaxation of the film alone, in VASP, 4 runs (108 atoms): 935 to 12,882 s each on 16 vCPUs (AMD EPYC, Intel Xeon).", "the search for sites and paths with the learned potential PET-MAD-S 1.6, 3 runs (109 atoms): 660 to 2,311 s each on 16 vCPUs (AMD EPYC).", "r²SCAN+rVV10 relaxation of the gas at a site, in VASP, 12 runs (109 atoms): 682 to 6,572 s each on 16 vCPUs (AMD EPYC, Intel Xeon).", "r²SCAN+rVV10 search for the saddle at a top, in VASP, 30 runs (109 atoms): 1,068 to 27,489 s each on 16 vCPUs (AMD EPYC, Intel Xeon).", "r²SCAN+rVV10 relaxations from both sides of the highest top, in VASP, 3 runs (109 atoms): 3,142 to 5,612 s each on 16 vCPUs (AMD EPYC, Intel Xeon).", "single points in r²SCAN+rVV10, in VASP, 6 runs (108 atoms): 929 to 2,683 s each on 16 vCPUs (AMD EPYC, Intel Xeon).", "r²SCAN+rVV10 vibrations of the gas in the held film, in VASP, 6 runs (109 atoms): 854 to 1,897 s each on 16 vCPUs (AMD EPYC, Intel Xeon)."]}